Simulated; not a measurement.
{"formula": "Cu2Cr2O7", "space_group": "C2/c", "property": "electric field gradients and quadrupole couplings", "method": {"name": "r²SCAN+U (U = 3 eV on Cu and 1 eV on Cr)", "program": "dft", "known_error": "In our tests on 74 crystals, none a known magnet or with a U, 83 quadrupole couplings lay typically 10% from the measured ones, but small ones can be far off, and in four salts with nearly degenerate d orbitals Fe's Mössbauer splittings were mostly 1.6 to 3 times too large."}, "notes": ["The gradients are for atoms at rest. Vzz is the tensor's principal value of largest size. A coupling is the size of eQVzz/h, for the isotope's tabulated quadrupole moment Q (Stone, IAEA, INDC(NDS)-0833, 2021). A site's number counts its element's sites in the structure's order.", "The gradients are those of the magnetic state, whose order, uneven filling of the orbitals or slight distortion can give a site a gradient or an asymmetry that the structure's symmetry forbids. Where it makes a site's atoms differ, the largest is given. An NQR line leaves out the hyperfine field of that order, which would split it.", "The remaining notes are on the crystal's structure and ground state.", "In our tests on ten oxides and oxychlorides of divalent Cu, the gap in r²SCAN with a U missed measured ones by 0.4 eV on average, and was from 1.0 too narrow to 0.4 too wide.", "r²SCAN+U can choose the wrong magnetic order, or give one to a crystal that really has none."], "caution": "Some of these results are doubtful; see the notes after them.", "values": {"sites": {"Cu": {"Vzz_1e21_V_per_m2": 12.4, "asymmetry": 0.98, "isotope": "63Cu", "quadrupole_coupling_size_MHz": 65.8, "highest_NQR_line_MHz": 37.8}, "Cr": {"Vzz_1e21_V_per_m2": -5.59, "asymmetry": 0.26, "isotope": "53Cr", "quadrupole_coupling_size_MHz": 20.3, "highest_NQR_line_MHz": 10.3}, "O1": {"Vzz_1e21_V_per_m2": 5.14, "asymmetry": 0.02, "isotope": "17O", "quadrupole_coupling_size_MHz": 3.18, "highest_NQR_line_MHz": 0.954}, "O2": {"Vzz_1e21_V_per_m2": -5.09, "asymmetry": 0.88, "isotope": "17O", "quadrupole_coupling_size_MHz": 3.15, "highest_NQR_line_MHz": 0.849}, "O3": {"Vzz_1e21_V_per_m2": 3.78, "asymmetry": 0.85, "isotope": "17O", "quadrupole_coupling_size_MHz": 2.34, "highest_NQR_line_MHz": 0.635}, "O4": {"Vzz_1e21_V_per_m2": 4.63, "asymmetry": 0.97, "isotope": "17O", "quadrupole_coupling_size_MHz": 2.86, "highest_NQR_line_MHz": 0.761}}}, "structure": {"cell": {"a": 7.492, "b": 8.102, "c": 10.075, "beta": 111.55}, "sites": [["Cu", "8f", 0.1916, 0.0706, 0.4893], ["Cr", "8f", 0.2298, 0.2697, 0.7875], ["O", "4e", 0, 0.6481, 0.25], ["O", "8f", 0.1225, 0.0895, 0.103], ["O", "8f", 0.2314, 0.2471, 0.368], ["O", "8f", 0.248, 0.404, 0.1272]], "relaxed_in": "r²SCAN+U (U = 3 eV on Cu and 1 eV on Cr)", "starting_structure": "a guess, made by putting other elements into another crystal's structure, and relaxing or resizing it with learned potentials"}, "ground_state": {"method": "r²SCAN+U", "program": "dft", "energy_above_hull_meV_per_atom": 72, "magnetic_order": "ferrimagnetic"}, "notes_on_the_results": {"notes": ["By Löwdin's projections, Cu's d orbitals hold 9.31 electrons, and dxy + dx²−y² − (dxz + dyz)/2 − dz² is +0.44, with z along the axis of Vzz. These counts move charge from anions to cations, so they compare only between sites with like neighbours, and to about 0.03 electron. A positive imbalance makes Vzz more positive, but uneven p orbitals, which aren't counted, often outweigh it.", "Where the asymmetry is near 1, Vzz's sign and axis say little.", "The remaining notes are on the crystal's structure and ground state.", "Another structure of this formula, one built by analogy in space group Fdd2, lies 10 meV per atom below the crystal.", "The electrons with a U may settle in several states, and this is the lowest that a search found in this cell."]}, "run_times": {"this_property": ["r²SCAN+U single point with electric field gradients, 2 runs (22 atoms, spin-polarised): 1.7 min (324 k-points) and 3.0 min (700 k-points) on 16 vCPUs (AMD EPYC).", "r²SCAN+U single point (22 atoms, 324 k-points, spin-polarised): 1.9 min on 16 vCPUs (AMD EPYC).", "Together these used 1.8 vCPU-hours."]}}